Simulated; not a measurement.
{"material": "amorphous Si₆₈Sr₃₂ oxynitride with 68% N", "family": "silicate glasses and oxynitrides", "design": {"base": "Si", "second": "Sr", "second_percent": 32, "third": null, "third_percent": 0, "fourth": null, "fourth_percent": 0, "nitrogen": 68}, "nominal_atomic_percent": {"N": 37.83, "O": 17.8, "Si": 30.17, "Sr": 14.2}, "method": "One cell of this glass, which learned potentials quenched from the melt and DFT then relaxed. One cell's values scatter about the glass's. Springs kept the hot anions from pairing. So fast a quench leaves more disorder than a real glass has, and the composition may really crystallise or unmix. VASP then calculated the cells in r²SCAN+rVV10 at one k-point, without spin. A cell counts as relaxed if no force is over 0.15 eV/Å. A learned potential proposes how the ions follow a strain or a field, and directions in which it slides are pinned. That can leave one cell's modulus a fifth too high. The moduli are Voigt's averages, an upper bound. Neighbours are counted within 1.32 times the cation's usual distance to its three nearest anions, and their means are over the cations. The mean bond length averages each kind of bond's median. The formation energy is from the elements' crystals and molecules, whose runs had their own cutoff and k-meshes, with no correction. The electrons' responses are plain r²SCAN's. The spectrum is of independent electrons on a finer mesh, with the empty bands raised by HSE06's shift. Tauc's line is fitted where α is 30,000 to 200,000 per cm, and no gap is given where it ends well below the cells' lowest transitions. The index is at 633 nm, from ε∞ in a finite field, with that spectrum's dispersion.", "check_against_measurements": {"summary": "Against measurements on dense films and bulk glasses of oxides and oxynitrides, this method's mean error, and its root-mean-square error in a change, were: density 1% low and 5% (45 cases); Young's modulus 18% low and 21% (29 cases); index 1% high and 3% (34 cases); dielectric constant κ 3% low and 37% (76 cases); Tauc gap 13% low and 23% (31 cases, and 1 with no value). Over amorphous materials of all sorts, they were 1% high and 2% for 50 bond lengths, and 1% high and 13% for 53 coordination numbers. No formation energy or thermal conductivity was compared.", "properties": {"density": {"bar": "met", "least_change_taken_as_resolved": "12%"}, "Young's modulus": {"bar": "missed, with an error in a change of 21% (23% among films), against a bar of 11% and 64% for predicting no change", "least_change_taken_as_resolved": "26%"}, "refractive index": {"bar": "missed, with an error in a change of 4.1% among films, against a bar of 3.5% and 19% for predicting no change", "least_change_taken_as_resolved": "7%"}, "dielectric constant κ": {"bar": "missed, with an error in a change of 37% (45% among films), against a bar of 15% and 90% for predicting no change", "least_change_taken_as_resolved": "45%"}, "Tauc gap": {"bar": "missed, with an error in a change of 23%, against a bar of 9% and 39% for predicting no change", "least_change_taken_as_resolved": "26%"}, "mean bond length": {"bar": "missed, with an error in a change of 2.7% among films, against a bar of 2% and 22% for predicting no change", "least_change_taken_as_resolved": "4%"}, "mean coordination number": {"bar": "missed, with an error in a change of 13% (15% among films), against a bar of 10% and 69% for predicting no change", "least_change_taken_as_resolved": "17%"}}}, "atoms_in_the_cell": {"N": 36, "O": 17, "Si": 29, "Sr": 13}, "density_g_per_cm3": 3.581, "youngs_modulus_gpa": 132.591, "mean_coordination": 4.738, "mean_bond_length_angstrom": 2.098, "formation_energy_ev_per_atom": -1.84, "static_dielectric_constant": 10.042, "refractive_index": 1.913, "tauc_gap_ev": 4.555, "bulk_modulus_gpa": 106.006, "shear_modulus_gpa": 51.331, "electronic_dielectric_constant": 3.556, "hse06_gap_between_levels_at_gamma_ev": 3.843, "failures": [], "structure_from_the_learned_potential": {"cubic_cell_side_angstrom": 10.832, "positions_angstrom": {"N": [[6.124, 6.498, 2.251], [2.812, 2.647, 2.482], [9.748, 10.782, 3.72], [9.569, 4.923, 3.831], [6.976, 4.433, 0.653], [3.562, 8.435, 0.758], [10.346, 4.634, 6.499], [6.276, 1.474, 5.593], [2.014, 5.98, 7.415], [4.24, 0.923, 3.921], [8.378, 1.484, 7.418], [10.537, 5.494, 9.185], [1.209, 8.739, 7.091], [0.034, 8.689, 2.108], [6.214, 2.803, 7.905], [7.571, 4.082, 5.887], [1.911, 3.885, 9.308], [5.356, 10.678, 7.668], [0.089, 2.476, 3.151], [8.848, 2.429, 4.734], [3.294, 8.03, 5.824], [0.104, 1.321, 6.001], [5.37, 6.617, 10.217], [8.302, 4.068, 8.516], [10.511, 2.571, 8.658], [0.809, 6.872, 4.979], [5.772, 2.245, 1.863], [2.328, 6.41, 10.219], [3.833, 0.243, 1.204], [1.572, 4.315, 4.616], [5.974, 5.698, 7.57], [1.497, 9.572, 4.293], [3.645, 8.308, 8.695], [5.964, 9.424, 1.99], [7.467, 1.882, 10.355], [4.49, 3.725, 4.646]], "O": [[4.037, 1.943, 6.566], [6.507, 8.118, 4.331], [9.595, 7.026, 0.393], [8.912, 9.707, 0.469], [4.865, 3.23, 10.256], [8.28, 8.095, 2.42], [10.316, 10.634, 8.224], [0.925, 2.213, 0.402], [9.226, 8.816, 6.61], [0.668, 4.765, 1.919], [7.979, 6.776, 9.228], [3.43, 5.364, 2.894], [10.17, 8.252, 9.012], [5.465, 9.75, 10.144], [1.142, 0.301, 2.138], [6.288, 8.329, 8.16], [1.951, 1.083, 8.995]], "Si": [[9.204, 4.116, 5.246], [6.632, 8.057, 2.671], [10.455, 9.075, 7.605], [0.324, 10.013, 3.133], [6.386, 6.781, 8.778], [6.179, 2.882, 0.305], [2.64, 7.71, 7.378], [5.484, 1.404, 7.181], [10.137, 1.299, 7.456], [1.205, 2.395, 9.52], [3.669, 7.421, 10.26], [9.443, 8.45, 1.301], [10.209, 1.416, 4.445], [4.74, 9.705, 0.845], [3.064, 4.0, 3.712], [1.287, 1.928, 2.058], [4.262, 1.475, 2.277], [1.501, 5.496, 9.072], [1.608, 8.299, 5.347], [9.975, 4.189, 8.144], [5.038, 9.356, 8.615], [7.704, 2.278, 5.958], [6.972, 4.384, 7.444], [0.25, 4.208, 3.39], [4.721, 2.09, 4.967], [1.041, 5.462, 5.875], [6.178, 5.878, 0.731], [7.688, 2.451, 8.796], [9.561, 6.873, 9.6]], "Sr": [[3.133, 4.267, 0.635], [2.248, 0.284, 6.562], [9.581, 4.069, 0.528], [1.751, 10.21, 10.788], [4.926, 6.297, 5.026], [7.906, 10.217, 9.349], [6.772, 4.1, 3.219], [9.381, 7.467, 4.468], [7.138, 9.803, 5.911], [3.908, 9.469, 3.624], [7.753, 0.428, 2.034], [3.988, 3.995, 8.08], [1.722, 6.932, 2.084]]}}, "structure_relaxed_by_dft": {"cubic_cell_side_angstrom": 10.818, "positions_angstrom": {"N": [[6.112, 6.494, 2.254], [2.809, 2.641, 2.491], [9.72, 10.759, 3.696], [9.562, 4.915, 3.821], [6.96, 4.421, 0.656], [3.567, 8.431, 0.768], [10.33, 4.629, 6.493], [6.262, 1.483, 5.594], [2.009, 5.977, 7.412], [4.221, 0.902, 3.932], [8.37, 1.485, 7.412], [10.528, 5.491, 9.179], [1.206, 8.734, 7.079], [0.045, 8.681, 2.076], [6.209, 2.81, 7.909], [7.56, 4.088, 5.882], [1.915, 3.882, 9.3], [5.358, 10.672, 7.658], [0.076, 2.466, 3.133], [8.837, 2.423, 4.73], [3.281, 8.02, 5.811], [0.102, 1.296, 5.987], [5.378, 6.622, 10.205], [8.294, 4.068, 8.514], [10.497, 2.568, 8.649], [0.796, 6.857, 4.971], [5.753, 2.243, 1.865], [2.332, 6.407, 10.218], [3.82, 0.25, 1.206], [1.571, 4.301, 4.612], [5.96, 5.708, 7.55], [1.476, 9.55, 4.278], [3.638, 8.304, 8.686], [5.97, 9.429, 1.987], [7.464, 1.879, 10.357], [4.492, 3.711, 4.634]], "O": [[4.023, 1.952, 6.571], [6.503, 8.109, 4.329], [9.564, 7.005, 0.4], [8.875, 9.682, 0.462], [4.853, 3.216, 10.234], [8.276, 8.075, 2.427], [10.304, 10.625, 8.228], [0.949, 2.191, 0.394], [9.209, 8.806, 6.618], [0.683, 4.747, 1.908], [7.977, 6.77, 9.198], [3.434, 5.358, 2.896], [10.177, 8.244, 9.019], [5.458, 9.752, 10.133], [1.151, 0.294, 2.135], [6.283, 8.334, 8.153], [1.957, 1.079, 8.961]], "Si": [[9.192, 4.11, 5.239], [6.627, 8.052, 2.664], [10.448, 9.068, 7.609], [0.316, 9.994, 3.115], [6.381, 6.783, 8.764], [6.165, 2.874, 0.305], [2.633, 7.7, 7.372], [5.476, 1.417, 7.185], [10.131, 1.297, 7.451], [1.209, 2.392, 9.497], [3.676, 7.416, 10.255], [9.428, 8.431, 1.299], [10.19, 1.403, 4.432], [4.739, 9.706, 0.844], [3.064, 3.992, 3.712], [1.288, 1.921, 2.054], [4.248, 1.47, 2.288], [1.504, 5.493, 9.07], [1.592, 8.284, 5.336], [9.967, 4.189, 8.139], [5.024, 9.355, 8.603], [7.694, 2.283, 5.956], [6.965, 4.393, 7.444], [0.25, 4.196, 3.38], [4.708, 2.079, 4.964], [1.037, 5.452, 5.873], [6.181, 5.879, 0.732], [7.685, 2.451, 8.795], [9.555, 6.861, 9.589]], "Sr": [[3.121, 4.246, 0.639], [2.265, 0.275, 6.511], [9.553, 4.064, 0.544], [1.741, 10.193, 10.764], [4.928, 6.284, 5.015], [7.902, 10.192, 9.317], [6.752, 4.087, 3.219], [9.349, 7.45, 4.49], [7.129, 9.803, 5.876], [3.88, 9.428, 3.589], [7.742, 0.441, 2.003], [3.981, 3.997, 8.061], [1.73, 6.93, 2.089]]}}, "run_times": ["melt and quench on the learned potential PET-MAD-S 1.6 (with VASP's single points, to correct its pressure), 6 runs (95 to 102 atoms): 4,320 to 7,173 s each on 4 vCPUs (AMD EPYC, Intel Xeon).", "r²SCAN+rVV10 relaxation in VASP, 6 runs (95 to 102 atoms): 177 to 601 s each on 16 vCPUs (AMD EPYC, Intel Xeon).", "r²SCAN response to a field in VASP, 4 runs (95 to 102 atoms): 883 to 1,740 s each on 16 vCPUs (AMD EPYC, Intel Xeon).", "r²SCAN+rVV10 force constants in VASP, 4 runs (95 to 102 atoms): 521 to 1,198 s each on 16 vCPUs (AMD EPYC).", "r²SCAN+rVV10 elastic constants in VASP, 6 runs (95 to 102 atoms): 597 to 1,202 s each on 16 vCPUs (AMD EPYC, Intel Xeon).", "HSE06 levels in VASP, 4 runs (95 to 102 atoms): 157 to 200 s each on 16 vCPUs (AMD EPYC).", "r²SCAN optical spectrum in VASP, 4 runs (95 to 102 atoms): 470 to 792 s each on 16 vCPUs (AMD EPYC)."]}